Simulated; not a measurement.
{"formula": "Ba4O3", "space_group": "P-43m", "property": "Seebeck coefficient against doping and temperature", "of": {"carriers": "electrons"}, "method": {"name": "Boltzmann equation at a constant relaxation time, on HSE06's bands with spin–orbit coupling, as our own script fitted them to its levels and r²SCAN's", "program": "The DFT code and BoltzTraP2 26.3.1", "known_error": "In our tests on 16 doped crystals with gaps under 1 eV in r²SCAN, it missed 66 measured coefficients by 20 μV/K in the median, and nine in ten by under 70."}, "notes": ["BoltzTraP2 interpolated the bands from 151 k-points that symmetry leaves distinct, and misses further points near the edges by about 1 meV.", "The undoped values hang on the gap, and the coefficient above all on the assumption that electrons and holes have the same relaxation time. At 300 K they hold only for a perfect crystal, since a real one's defects can outnumber so few carriers.", "Each mass is that of one parabolic band with as many electrons and the same conductivity or Seebeck coefficient. Those are of the electrons alone, and count the undoped crystal's own among them.", "While one sign of carrier conducts, the coefficient depends on how the relaxation time changes with energy, and not on its length. The second set of values has scattering in proportion to the density of states, which in doped crystals missed measurements by more, nearly always falling short, and sometimes had the wrong sign.", "The highest power factor is sought among the dopings of 10¹⁷ to 10²¹ per cm³ that give the coefficient the carriers' own sign, and leave the Fermi level within 0.5 eV of the gap.", "Doping only moves the Fermi level in the static crystal's bands, which is crude at 10²¹ per cm³. Phonon drag and polarons are left out, and whether the crystal can be so doped or so heated isn't calculated."], "caution": "Some of these results are doubtful; see the notes after them.", "structure": {"cell": {"a": 6.029}, "sites": [["Ba", "4e", 0.2673, 0.2673, 0.2673], ["O", "3c", 0, 0.5, 0.5]], "relaxed_in": "r²SCAN+rVV10", "starting_structure": "a calculated one from the Alexandria database"}, "values": {"net_doping_per_cm3": [1e+18, 1e+19, 1e+20, 1e+21], "seebeck_coefficient_microvolt_per_K": {"300 K": [-554, -357, -168, -39], "600 K": [-229, -409, -242, -74], "900 K": [-77, -162, -267, -100]}, "seebeck_coefficient_with_scattering_by_density_of_states_microvolt_per_K": {"300 K": [-512, -315, -132, -6], "600 K": [-179, -362, -197, -29], "900 K": [-67, -140, -222, -55]}, "conductivity_over_relaxation_time_1e18_per_ohm_m_s": {"300 K": [0.082, 0.81, 7.8, 55], "600 K": [0.24, 0.73, 6.6, 49], "900 K": [1.6, 1.7, 5.8, 42]}, "undoped_seebeck_coefficient_microvolt_per_K": {"300 K": -236, "600 K": -118, "900 K": -66}, "undoped_seebeck_coefficient_with_scattering_by_density_of_states_microvolt_per_K": {"300 K": -96, "600 K": -76, "900 K": -59}, "undoped_conductivity_over_relaxation_time_1e18_per_ohm_m_s": {"300 K": 0.0011, "600 K": 0.22, "900 K": 1.6}, "undoped_carriers_of_each_sign_per_cm3": {"300 K": 8000000000000000.0, "600 K": 1.9e+18, "900 K": 1.6e+19}, "fermi_level_above_the_conduction_band_bottom_eV": {"300 K": [-0.11, -0.05, 0.03, 0.19], "600 K": [-0.22, -0.15, -0.02, 0.18], "900 K": [-0.23, -0.21, -0.09, 0.15]}, "conductivity_mass_in_electron_masses": {"300 K": [0.34, 0.35, 0.36, 0.52], "600 K": [0.41, 0.41, 0.42, 0.58], "900 K": [0.5, 0.5, 0.51, 0.67]}, "seebeck_mass_in_electron_masses": {"300 K": [1.6, 1.6, 1.6, 1.3], "600 K": [1.5, 1.5, 1.5, 1.3], "900 K": [1.4, 1.4, 1.4, 1.2]}, "highest_power_factor_over_relaxation_time_1e10_W_per_m_K2_s": {"300 K": 22, "600 K": 45, "900 K": 58}, "doping_at_that_power_factor_per_cm3": {"300 K": 1e+20, "600 K": 3e+20, "900 K": 4e+20}, "seebeck_coefficient_at_that_power_factor_microvolt_per_K": {"300 K": -157, "600 K": -169, "900 K": -176}, "gap_of_these_bands_eV": 0.46}, "ground_state": {"method": "r²SCAN+rVV10", "program": "dft", "energy_above_hull_meV_per_atom": 123, "magnetic_order": "none"}, "notes_on_the_results": {"notes": ["The bands are r²SCAN's, corrected by a fit to HSE06's own levels at 51 k-points. Near the edges the fit misses a point that is left out of it by about 2 meV, on average.", "The bands have a gap of 0.46 eV, against a gap of 0.33 eV in r²SCAN with spin–orbit coupling.", "Within 0.3 eV of their bottom, the conduction bands have minima at X (3 valleys). Valleys with a barrier of under 15 meV between them count as one.", "The undoped crystal's own electrons and holes change the coefficient by 10 μV/K or more up to 10¹⁹ per cm³ at 600 K and up to 10²⁰ at 900 K, and the second set's often at heavier doping and lower temperature too. Those values hang on the gap, and on giving electrons and holes the same relaxation time.", "The remaining notes are on the crystal's structure and ground state.", "Another structure of this formula, one from Alexandria in space group R-3m, lies 79 meV per atom below the crystal.", "In r²SCAN+rVV10, a gap as narrow as this crystal's is often half the real one, or less."]}, "run_times": {"this_property": ["r²SCAN single point, 2 runs (7 atoms): 7 s (54 k-points) and 9 s (256 k-points) on 4 vCPUs (AMD EPYC).", "r²SCAN single point with band energies, 3 runs (7 atoms, 5×5×5 k-mesh): from 8 s (bands at 10 k-points) to 16 s (bands at 28 k-points) on 4 vCPUs (AMD EPYC), summing to 38 s.", "r²SCAN+SOC single point with band energies, 4 runs (7 atoms, 5×5×5 k-mesh): from 8 s (bands at 19 k-points) to 16 s (bands at 47 k-points) on 16 vCPUs (AMD EPYC), summing to 53 s.", "r²SCAN+SOC single point with band energies, 3 runs (7 atoms, 5×5×5 k-mesh, bands at 6 k-points): 14 to 17 s each on 4 vCPUs (AMD EPYC), summing to 46 s.", "Gaussian-process model of a hybrid's correction to the bands, 3 runs: 1 to 2 s each on 4 vCPUs (Intel Xeon), summing to 4 s.", "HSE06+SOC single point with band energies, 2 runs (7 atoms, 32 k-points, light settings): 96 s (bands at 20 k-points) and 1.8 min (bands at 25 k-points) on 16 vCPUs (AMD EPYC).", "BoltzTraP2, band interpolation and Boltzmann transport (7 atoms, 14 bands, 151 irreducible k-points): 8 s on 4 vCPUs (Intel Xeon).", "BoltzTraP2, band interpolation and search for valleys (7 atoms, 14 bands, 151 irreducible k-points): 5 s on 4 vCPUs (Intel Xeon).", "Together these used 76 vCPU-minutes."]}}